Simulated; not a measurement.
{"formula": "Fe3OF7", "space_group": "Cc", "property": "effective masses", "method": {"name": "r²SCAN+U without spin–orbit coupling or phonons, as the bare bands' conductivity masses, averaged over each edge's carriers at 300 K", "program": "The DFT code and BoltzTraP2 26.3.1"}, "notes": ["A carrier's mass is the harmonic mean over directions.", "The distance to the next band is the least at one k-point, among the states within 0.1 eV of the edge.", "The moments are held in their order, which a real crystal may have lost at 300 K. Another order, even of nearly the same energy, can halve or double a heavy mass.", "Values are capped at 50 mₑ. A heavier mass is only rough, and the interpolation's noise can make it far too light.", "These masses can depend strongly on the U, and with the same U two codes differed by a quarter in one of our tests. Real carriers in such a crystal may hop as small polarons, which are left out.", "Coordinates of k are in the reciprocal axes of the conventional cell.", "The remaining notes are on the crystal's structure and ground state.", "In our tests on five chlorides and bromides, the gap in r²SCAN with a U was up to 1.5 eV too narrow. We have tested no fluoride, whose gap may be several eV too narrow.", "r²SCAN+U can choose the wrong magnetic order, or give one to a crystal that really has none."], "caution": "Some of these results are doubtful; see the notes after them.", "structure": {"cell": {"a": 10.692, "b": 5.72, "c": 10.39, "beta": 109.52}, "sites": [["Fe", "4a", 0, 0.0057, 0], ["Fe", "4a", 0.002, 0.2815, 0.2654], ["Fe", "4a", 0.2429, 0.2288, 0.5051], ["O", "4a", 0.1082, 0.0379, 0.3885], ["F", "4a", 0.0913, 0.2432, 0.1324], ["F", "4a", 0.1237, 0.2288, 0.6147], ["F", "4a", 0.1318, 0.4831, 0.3874], ["F", "4a", 0.366, 0.0243, 0.6397], ["F", "4a", 0.3676, 0.263, 0.4061], ["F", "4a", 0.3813, 0.4673, 0.6254], ["F", "4a", 0.3928, 0.2605, 0.8822]], "relaxed_in": "r²SCAN+U (U = 2.5 eV on Fe)", "starting_structure": "a calculated one from the Alexandria database"}, "values": {"electron_mass_mₑ": "over 50", "electron_masses_by_direction_mₑ": {"along b": "over 50", "along a": "over 50", "normal to the ab plane": "over 50"}, "electron_density_of_states_mass_mₑ": 28, "effective_density_of_conduction_states_at_300_K_per_cm3": 3.6e+21, "conduction_bottom_at": "zone-boundary point k = (1, 0, −0.5)", "distance_to_the_next_conduction_band_of_its_spin_eV": 0.05, "hole_mass_mₑ": 8.4, "hole_masses_by_direction_mₑ": {"along b": 4.9, "at 2° from a": 7.2, "at 2° from the normal to the ab plane": "over 50"}, "hole_density_of_states_mass_mₑ": 7.3, "effective_density_of_valence_states_at_300_K_per_cm3": 4.9e+20, "valence_top_at": "Γ", "distance_to_the_next_valence_band_of_its_spin_eV": 0.05}, "ground_state": {"method": "r²SCAN+U", "program": "dft", "energy_above_hull_meV_per_atom": 149, "magnetic_order": "antiferromagnetic"}, "notes_on_the_results": {"notes": ["Electrons, whose edge lies at the zone-boundary point k = (1, 0, −0.5): 70 mₑ along b, 270 along a and 3300 normal to the ab plane, with a harmonic mean of 160. Their density-of-states mass, with all bands and valleys, is 27.5 mₑ. At the edge's own wavevector, the next band of its spin lies 0.10 eV higher. Among the states within 0.1 eV of the edge, that vertical distance falls to about 0.05 eV.", "Holes, whose edge lies at Γ: 4.91 mₑ along b, 7.17 at 2° from a and 63 at 2° from the normal to the ab plane, with a harmonic mean of 8.36. Their density-of-states mass, with all bands and valleys, is 7.25 mₑ. At the edge's own wavevector, the next band of its spin lies 0.13 eV lower. Among the states within 0.1 eV of the edge, that vertical distance falls to about 0.05 eV."], "on_the_method": {"known_error": "We have no test on magnets or on bands as narrow as its electrons' and holes', whose masses depend strongly on the functional and the U, and whose real carriers often hop as small polarons."}}, "run_times": {"this_property": ["r²SCAN+U single point with band energies, 4 runs (22 atoms, 144 k-points, spin-polarised): from 66 s (bands at 98 k-points) to 2.7 min (bands at 320 k-points) on 16 vCPUs (AMD EPYC), summing to 8.4 min.", "BoltzTraP2, band interpolation and Boltzmann transport (22 atoms, 24 bands, 359 irreducible k-points): 10 s on 4 vCPUs (AMD EPYC).", "Together these used 2.2 vCPU-hours."]}}